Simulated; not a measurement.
{"formula": "C12H12F6N2O4Si", "space_group": "P2_1/c", "property": "spin–orbit splittings at the band edges", "method": {"name": "r²SCAN with spin–orbit coupling", "program": "dft", "known_error": "In our tests on 11 semiconductors with no atom heavier than tellurium, r²SCAN's split-off energies were typically 5% under the measured ones (in Carrier and Wei, arXiv:cond-mat/0403409), while its gaps are usually too narrow, and its spin splittings have had only one test against measurement (Sakano et al., arXiv:1205.3005)."}, "notes": ["The bands, and so the gap, were made self-consistent with spin–orbit coupling, with no atom moved.", "The crystal has an inversion, which with time reversal keeps every level twofold, so no band's spins are split.", "Coordinates of k are in the reciprocal axes of the conventional cell.", "The remaining notes are on the crystal's structure and ground state.", "In a crystal of molecules, the gap in r²SCAN+rVV10 was typically 35 to 45% narrower than by G₀W₀ in our tests."], "values": {"r²SCAN_gap_without_the_coupling_eV": 3.56, "r²SCAN_gap_with_the_coupling_eV": 3.56, "valence_top_at": "Γ", "conduction_bottom_at": "zone-boundary point k = (0.5, 0, 0)", "valence_spin_splitting_meV": 0, "valence_spin_splitting_coefficient_α_eV_Å": 0, "conduction_spin_splitting_meV": 0, "conduction_spin_splitting_coefficient_α_eV_Å": 0}, "structure": {"cell": {"a": 9.161, "b": 7.715, "c": 12.83, "beta": 131.4}, "sites": [["N", "4e", 0.2538, 0.1834, 0.3582], ["H", "4e", 0.1201, 0.1425, 0.2663], ["H", "4e", 0.1558, 0.648, 0.0744], ["H", "4e", 0.237, 0.6958, 0.3109], ["H", "4e", 0.2968, 0.1777, 0.7442], ["H", "4e", 0.3618, 0.5923, 0.5414], ["H", "4e", 0.4489, 0.6173, 0.7997], ["Si", "2a", 0, 0, 0], ["C", "4e", 0.1773, 0.0033, 0.4675], ["C", "4e", 0.3156, 0.1242, 0.4801], ["C", "4e", 0.3628, 0.2168, 0.848], ["C", "4e", 0.3828, 0.7293, 0.4051], ["C", "4e", 0.4514, 0.6713, 0.5332], ["C", "4e", 0.499, 0.1681, 0.6022], ["O", "4e", 0.0235, 0.5351, 0.8548], ["O", "4e", 0.2453, 0.5566, 0.0885], ["F", "4e", 0.0424, 0.701, 0.5735], ["F", "4e", 0.0428, 0.5813, 0.3997], ["F", "4e", 0.2374, 0.0483, 0.1229]], "relaxed_in": "r²SCAN+rVV10", "starting_structure": "a measured one from the Crystallography Open Database"}, "ground_state": {"method": "r²SCAN+rVV10", "program": "dft", "energy_above_hull_meV_per_atom": 172, "magnetic_order": "none"}, "notes_on_the_results": {"notes": ["Without the coupling, neither edge is a threefold level that lies clear of the other bands, so no split-off energy is given.", "The remaining notes are on the crystal's structure and ground state.", "Its volume ends 6% smaller than in the measured structure from which it began. The calculation leaves out thermal and zero-point expansion."]}, "run_times": {"this_property": ["r²SCAN single point, 2 runs (74 atoms): 12 s (3×3×3 k-mesh) and 17 s (75 k-points) on 16 vCPUs (Intel Xeon).", "r²SCAN single point with band energies, 3 runs (74 atoms, 3×3×3 k-mesh): from 19 s (bands at 44 k-points) to 47 s (bands at 35 k-points) on 16 vCPUs (Intel Xeon), summing to 93 s.", "r²SCAN+SOC single point with band energies (74 atoms, 3×3×3 k-mesh, with a search for the band edges over many further k-points): 37 s on 16 vCPUs (Intel Xeon).", "Together these used 42 vCPU-minutes."]}}